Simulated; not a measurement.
{"formula": "C8H20AlN3", "space_group": "P-1", "property": "orbital make-up of the electronic states", "method": {"name": "r²SCAN+rVV10, with Löwdin's projections of the states", "program": "our DFT code", "known_error": "In our tests on 61 crystals, our DFT code and VASP agreed within 0.05 eV on a centre and 1 point on a share nine times in ten, but another choice of orbitals often changes a share by 10 to 60% of itself, and typically moves a centre by 0.1 eV, or by 0.3 for an early metal's d and 0.7 for a metal's p."}, "notes": ["Our DFT code projects the states on free atoms' orbitals, made orthogonal by Löwdin's method, and our own script averages over energy, so counts and shares are approximate.", "A shell's centre is the mean energy of the middle 80% of its filled states, over all its element's atoms, and its marks are the means around their 10% and 90% points. Its count includes its share of the bonds, so a formally empty shell has one too.", "Energies are from the valence-band top, and states are counted down to −12 eV. A shell may have gaps between its marks, so its centre is a mean and needn't be a level. Weight in a distant band can pull a mark far out, and the centre too.", "The shares of the highest filled and the lowest empty state are means over any states that are degenerate with them. Those within 0.3 eV can differ, since a flatter band nearby can outweigh that state.", "The remaining notes are on the crystal's structure and ground state.", "In a crystal of molecules, the gap in r²SCAN+rVV10 was typically 35 to 45% narrower than by G₀W₀ in our tests."], "caution": "Some of these results are doubtful; see the notes after them.", "structure": {"cell": {"a": 6.503, "b": 8.953, "c": 9.583, "alpha": 78.19, "beta": 73.26, "gamma": 74.94}, "sites": [["N", "2i", 0.0029, 0.4279, 0.3321], ["N", "2i", 0.0352, 0.3064, 0.1126], ["N", "2i", 0.1251, 0.1505, 0.3342], ["H", "2i", 0.0556, 0.8034, 0.2058], ["H", "2i", 0.114, 0.2719, 0.5015], ["H", "2i", 0.1289, 0.0597, 0.8861], ["H", "2i", 0.1876, 0.8036, 0.9296], ["H", "2i", 0.2024, 0.4681, 0.128], ["H", "2i", 0.174, 0.0644, 0.1385], ["H", "2i", 0.2116, 0.5531, 0.4617], ["H", "2i", 0.2274, 0.1511, 0.7083], ["H", "2i", 0.2298, 0.7875, 0.7413], ["H", "2i", 0.2105, 0.9944, 0.5127], ["H", "2i", 0.2431, 0.9083, 0.3553], ["H", "2i", 0.3051, 0.6452, 0.5721], ["H", "2i", 0.3067, 0.6198, 0.8664], ["H", "2i", 0.319, 0.4409, 0.609], ["H", "2i", 0.3204, 0.3057, 0.3359], ["H", "2i", 0.3531, 0.1894, 0.1301], ["H", "2i", 0.4384, 0.0146, 0.3576], ["H", "2i", 0.4346, 0.7916, 0.1175], ["H", "2i", 0.4402, 0.6178, 0.2412], ["H", "2i", 0.5165, 0.387, 0.9469], ["Al", "2i", 0.162, 0.3413, 0.8923], ["C", "2i", 0.0319, 0.4531, 0.1742], ["C", "2i", 0.1087, 0.1713, 0.8136], ["C", "2i", 0.1489, 0.2894, 0.3814], ["C", "2i", 0.1866, 0.7284, 0.8537], ["C", "2i", 0.1843, 0.1697, 0.175], ["C", "2i", 0.2198, 0.5534, 0.574], ["C", "2i", 0.2624, 0.0101, 0.3927], ["C", "2i", 0.4789, 0.3312, 0.8685]], "relaxed_in": "r²SCAN+rVV10", "starting_structure": "a measured one from the Crystallography Open Database"}, "values": {"filled_shells": {"N 2p": {"electrons_per_atom": 3.4, "centre_eV": -4.4, "lower_mark_eV": -8.9, "upper_mark_eV": -0.2}, "H 1s": {"electrons_per_atom": 0.7, "centre_eV": -5.43, "lower_mark_eV": -10.6, "upper_mark_eV": -2.6}, "Al 3p": {"electrons_per_atom": 1.1, "centre_eV": -2.9, "lower_mark_eV": -10.5, "upper_mark_eV": -1.0}, "C 2p": {"electrons_per_atom": 3.2, "centre_eV": -4.92, "lower_mark_eV": -8.2, "upper_mark_eV": -1.7}}, "shares_within_0.3_eV_of_the_valence_band_top_percent": {"N 2p": 73, "H 1s": 14, "C 2p": 6, "Al 3p": 1, "the rest": 6}, "shares_within_0.3_eV_of_the_conduction_band_bottom_percent": {"H 1s": 39, "C 2p": 6, "Al 3p": 4, "N 2p": 2, "the rest": 49}, "shares_of_the_highest_filled_state_percent": {"N 2p": 75, "H 1s": 13, "C 2p": 6, "Al 3p": 1, "the rest": 6}, "shares_of_the_lowest_empty_state_percent": {"H 1s": 40, "C 2p": 4, "Al 3p": 3, "N 2p": 2, "the rest": 50}}, "ground_state": {"method": "r²SCAN+rVV10", "program": "our DFT code", "energy_above_hull_meV_per_atom": 210, "magnetic_order": "none"}, "notes_on_the_results": {"notes": ["What a shell has below the lowest energy that is counted, as in the 2s bands of N, O and F, is left out, so its count can be short. That limit may run through a band here, so the marks and centres of H 1s and Al 3p may depend on it.", "The rest of the states lies in shells that aren't named, such as most elements' outer s, or in no orbital, as between the atoms. At the conduction-band bottom it is so large that the named shells are a poor description.", "The remaining notes are on the crystal's structure and ground state.", "Its volume ends 5% smaller than in the measured structure from which it began. The calculation leaves out thermal and zero-point expansion."]}, "run_times": {"this_property": ["Our DFT code, r²SCAN+rVV10 single point with density of states (64 atoms, 36 k-points, 378-point k-mesh for the density of states): 79 s on 16 vCPUs (AMD EPYC)."]}}